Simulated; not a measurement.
{"material": "amorphous Si₂₃Te₅₁Se₂₆", "nominal_atomic_percent": {"Se": 26.0, "Si": 23.0, "Te": 51.0}, "how_its_cells_were_made": "A learned potential (a NEP) cooled 6 melts of about 100 atoms (starting temperature 1200 K) at 0.7 K/ps, under 0.3 GPa, and another, PET-MAD, annealed them. VASP, in r²SCAN+rVV10 without spin, then relaxed each glass's atoms and volume at 0 K. The melts were cooled under a load, which was chosen to bring six trial glasses near their measured densities. So fast a quench leaves more disorder than a real glass has, and the composition may really crystallise or unmix.", "cell": "Number 4 of 6. One cell's values scatter about the glass's.", "atoms_in_the_cell": {"Se": 26, "Si": 23, "Te": 51}, "structure": {"method": "A learned potential's quench, last relaxed in r²SCAN+rVV10 by our DFT code.", "cubic_cell_side_angstrom": 15.122, "positions_angstrom": {"Se": [[1.05, 5.25, 11.73], [1.93, 8.0, 9.44], [4.92, 3.23, 1.65], [5.86, 11.13, 2.04], [2.58, 8.72, 13.31], [5.8, 13.12, 10.59], [6.4, 8.9, 4.69], [11.01, 12.42, 6.94], [6.27, 1.69, 9.59], [12.1, 2.73, 2.45], [5.17, 9.4, 10.6], [10.49, 14.81, 4.06], [11.62, 11.19, 12.76], [8.39, 12.25, 4.4], [2.68, 5.74, 15.08], [5.85, 7.43, 1.28], [2.52, 14.48, 12.14], [1.98, 11.28, 10.55], [6.12, 0.3, 13.21], [9.18, 9.23, 2.32], [14.31, 8.54, 12.13], [2.53, 12.6, 4.04], [3.17, 2.62, 13.52], [11.86, 2.32, 6.13], [0.3, 11.85, 13.81], [6.13, 15.09, 2.85]], "Si": [[3.38, 13.01, 6.13], [9.75, 10.17, 11.85], [2.25, 10.45, 4.86], [7.54, 10.41, 3.4], [10.34, 11.26, 5.11], [2.18, 12.28, 12.6], [6.61, 4.75, 5.15], [4.72, 13.78, 12.49], [5.19, 9.05, 2.76], [10.65, 10.42, 8.01], [12.26, 9.0, 13.04], [11.17, 13.39, 2.39], [4.23, 1.19, 2.54], [6.84, 0.0, 11.02], [2.96, 3.54, 0.47], [2.9, 4.81, 12.99], [2.56, 5.92, 10.14], [11.7, 1.26, 0.76], [0.45, 9.54, 13.71], [2.93, 9.29, 11.09], [12.22, 1.2, 4.28], [8.01, 7.26, 2.01], [5.74, 0.71, 5.01]], "Te": [[12.23, 7.98, 0.26], [1.54, 13.9, 7.68], [12.81, 9.51, 9.02], [8.79, 10.92, 9.65], [2.68, 4.32, 8.19], [12.58, 7.01, 6.27], [14.41, 1.03, 12.57], [9.2, 6.77, 14.95], [13.47, 14.24, 10.84], [14.51, 11.01, 7.48], [11.97, 2.09, 13.38], [14.45, 15.07, 4.15], [14.98, 6.02, 3.04], [7.88, 10.47, 13.51], [13.12, 14.32, 1.02], [12.51, 4.9, 12.94], [0.0, 9.39, 5.29], [2.1, 2.21, 9.96], [1.01, 2.45, 1.67], [4.34, 5.25, 4.21], [9.36, 13.13, 0.63], [0.37, 4.07, 4.93], [10.62, 5.05, 9.01], [2.73, 8.76, 2.99], [5.77, 13.8, 6.52], [12.08, 11.23, 3.28], [7.42, 2.4, 5.85], [12.29, 6.1, 3.7], [9.79, 9.01, 6.07], [0.24, 0.99, 6.63], [7.63, 3.93, 12.59], [9.36, 3.07, 10.46], [14.79, 8.99, 0.92], [4.03, 0.68, 8.72], [9.91, 0.63, 8.57], [4.24, 11.82, 13.96], [13.09, 4.72, 10.27], [3.64, 10.63, 6.96], [10.61, 7.82, 11.56], [2.47, 0.15, 1.08], [9.0, 4.0, 14.93], [6.44, 8.34, 12.56], [4.71, 5.62, 11.43], [8.53, 5.3, 3.56], [3.96, 6.86, 6.52], [12.78, 0.52, 8.5], [14.84, 5.52, 7.19], [9.21, 0.75, 0.6], [9.34, 14.79, 11.14], [6.52, 6.08, 7.31], [3.36, 1.46, 4.88]]}}, "density": {"method": "The volume that VASP's r²SCAN+rVV10 gave after the learned potential's quench.", "known_error": "It was about 4% under the measured density in 32 chalcogenide glasses and films.", "g_per_cm3": 4.42}, "thermal_conductivity": {"method": "Calculated by the harmonic theory of Allen and Feldman, in r²SCAN+rVV10 without spin, by our plane-wave PAW DFT code. That relaxed the cell's atoms again at its volume, to 0.003 eV/Å, and found its force constants by perturbation theory, at 300 eV and Γ. They were interpolated to 4×4×4 wavevectors, with the long-ranged forces of the Born charges. A mode's diffusivity sums its couplings to the others by the heat flux, and we gave that sum's delta function a Gaussian's standard deviation of 0.35 meV, which is four spacings of the lower half of the modes. The modes have Bose–Einstein statistics, and the structure is frozen at every temperature. Anharmonicity, the long free paths of sound waves, any electrons' heat and a film's interfaces are left out.", "known_error": "It usually reads low, and it failed its check on changes. For about 35 chalcogenide glasses and films at room temperature, it gave a median of about 0.75 of the measured value, and 0.6 to 1.15 for eight in ten. Most bulk selenides read about 0.7, as did Ge₂Sb₂Te₅, the best-measured film, while one laboratory's films and two Te-rich glasses mostly read high. It followed the changes among bulk Ge–Ga–Se glasses, but among like tellurides it did worse than assuming none. Other temperatures are unchecked, and many such glasses soften or crystallise below 600 K.", "cautions": ["Some of these results are doubtful; see the notes after them."], "at_300_k_w_per_m_k": 0.112, "along_x_y_and_z_at_300_k_w_per_m_k": [0.114, 0.118, 0.104], "by_temperature_w_per_m_k": {"100 K": 0.103, "150 K": 0.107, "200 K": 0.11, "250 K": 0.111, "300 K": 0.112, "400 K": 0.113, "500 K": 0.113, "600 K": 0.113}, "notes_on_the_results": {"cautions": ["In this cell, some interpolated modes away from Γ are imaginary, and are left out."]}}, "dielectric_response": {"method": "Perturbation theory in r²SCAN+rVV10 by our DFT code, on one shifted k-point, with the ions' part from the harmonic modes at Γ. One soft mode can dominate that part in a cell.", "known_error": "These weren't checked against measurements, and defect levels in a quenched cell's gap can inflate them. In 99 chalcogenide cells the electronic constant was a median 6% above that of a method in VASP, and the static one 9%. In this cell, the program warned that the k-points may be too few for this response.", "electronic_dielectric_constant": 8.36, "static_dielectric_constant": 11.8, "mean_born_charges_e": {"Se": -1.42, "Si": 2.29, "Te": -0.31}}, "run_times": ["r²SCAN+rVV10 relaxation, perturbation theory with a field and Allen–Feldman sums in our DFT code (100 atoms): 2,394 s on 16 vCPUs (AMD EPYC)."]}